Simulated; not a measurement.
{"formula": "Sr2CaMoO6", "space_group": "C2/m", "property": "relaxed structure and formation energy", "method": {"name": "r²SCAN", "program": "dft", "known_error": "On oxides and halides in our tests, it missed measured formation enthalpies by 0.07 eV per atom and volumes by 1% on average. Its competing phases and elements may have used any of our builds. Put on one zero, their energies agreed within 0.13 meV per atom in nine of ten, but about one magnetic run in fifty ended in another state."}, "notes": ["A learned potential took the relaxation's first steps, and DFT finished it. No distortion of lower symmetry was looked for, except any that an order of spins or orbitals brings, so the crystal may be unstable against one.", "The hull is built from a list of measured and predicted phases of these elements, in the same method. Most of those were relaxed by a learned potential and then loosely by DFT, which in a few left the potential's cell as it was.", "In our tests the cohesive energies of 22 transition metals missed by 0.4 eV per atom on average, and a compound carries its elements' errors in proportion.", "A label such as O1 counts that element's sites, in the structure's order.", "Through its 9 O, Sr shares faces with 1 Sr, 1 Ca and 2 Mo, edges with 4 Sr, 3 Ca and 1 Mo, and corners with 6 Sr and 1 Mo. Through its 6 O, Ca shares faces with 2 Sr, edges with 6 Sr, and corners with 6 Mo. Through its 6 O, Mo shares faces with 4 Sr, edges with 2 Sr, and corners with 2 Sr and 6 Ca.", "The formation energy is relative to fcc Sr (ferromagnetic in r²SCAN, unlike the real metal; the moments lower that metal by about 8 meV per Sr atom), fcc Ca, bcc Mo and O₂ molecules.", "The gap in r²SCAN is typically 20 to 30% too narrow, by our tests."], "caution": "Some of these results are doubtful; see the notes after them.", "values": {"formation_energy_eV_per_atom": -2.923, "energy_above_hull_meV_per_atom": 10, "cohesive_energy_eV_per_atom": 5.76, "band_gap_eV": 2.67, "gap_is_direct": false, "least_direct_gap_eV": 2.72, "density_g_per_cm3": 4.89, "volume_Å3_per_atom": 13.82, "magnetic_order": "none", "dimensions_of_bonding": 3, "is_polar": false, "nearest_neighbours_Å": {"Mo–O": 1.92, "Ca–O": 2.27, "Sr–O": 2.5}, "neighbours": {"Sr": "9 O (5 at 2.50 to 2.60 and 4 at 2.96 to 3.18 Å) [3 more O at 3.32 to 3.37 Å]", "Ca": "6 O (4 at 2.27 and 2 at 2.30 Å) [CaO₆ octahedron, angles 85 to 95°]", "Mo": "6 O at 1.92 Å [MoO₆ octahedron]", "O1": "1 Mo at 1.92 Å, 1 Ca at 2.30 Å and 3 Sr (1 at 2.50 and 2 at 2.96 Å)", "O2": "1 Mo at 1.92 Å, 1 Ca at 2.27 Å and 3 Sr (1 at 2.57, 1 at 2.60 and 1 at 3.18 Å)"}, "shortest_distances_of_other_pairs_Å": {"Sr–Mo": 3.48, "Sr–Ca": 3.53}, "lowest_mixture_of_other_formulas": [{"formula": "Sr3MoO6", "space_group": "P1", "share_of_atoms": 0.5, "formation_energy_eV_per_atom": -2.873, "structure_is_by_analogy": true}, {"formula": "SrMoO4", "space_group": "I4_1/a", "share_of_atoms": 0.3, "formation_energy_eV_per_atom": -2.772, "structure_is_from": "the Materials Project"}, {"formula": "CaO", "space_group": "Fm-3m", "share_of_atoms": 0.2, "formation_energy_eV_per_atom": -3.219, "structure_is_from": "the Materials Project"}], "energy_above_that_mixture_meV_per_atom": -11}, "measured": ["Measured on Sr2CaMoO6 (P21/c): band gap 2.7 eV (powder, diffuse reflectance).", "Measured on Sr2CaMoO6 (P21/c): optical gap 2.7 eV (at room temperature, from the onset of optical absorption).", "Measured on Sr2CaMoO6 (P21/c): volume 13.79 Å³/atom (diffraction)."], "structure": {"cell": {"a": 9.947, "b": 5.778, "c": 5.852, "beta": 124.75}, "sites": [["Sr", "4i", 0.2472, 0, 0.734], ["Ca", "2a", 0, 0, 0], ["Mo", "2d", 0, 0.5, 0.5], ["O", "4i", 0.2755, 0, 0.1862], ["O", "8j", 0.0505, 0.2669, 0.3255]], "relaxed_in": "r²SCAN", "before_relaxation": {"source": "a calculated one from the Alexandria database", "space_group": "C2/m", "cell": {"a": 10.068, "b": 5.858, "c": 5.908, "beta": 124.6}, "sites": [["Sr", "4i", 0.2472, 0, 0.7317], ["Ca", "2a", 0, 0, 0], ["Mo", "2d", 0, 0.5, 0.5], ["O", "4i", 0.2754, 0, 0.1823], ["O", "8j", 0.0526, 0.2662, 0.3267]]}}, "notes_on_the_results": {"notes": ["The crystal lies 10 meV per atom above another structure of this formula, a measured one (COD 1536764) in space group P2_1/c. That structure has a formation energy of −2.933 eV per atom and 13.8 Å³ per atom, and is listed with 20 atoms in its primitive cell. On its own mesh of k-points, that structure's gap is 2.8 eV in r²SCAN.", "No moments survive from a start with parallel spins.", "The band gap is indirect, from the zone-boundary point k = (0, 0, 0.5) to the zone-boundary point k = (1, 0, 0). The least direct gap lies at the zone-boundary point k = (1, 0, 0). Here k is in the reciprocal axes of the conventional cell."]}, "run_times": {"relaxation_and_ground_state": ["The learned potential PET-MAD, first guess at the structure, which DFT may not use (10 atoms): 10 s on 4 vCPUs (AMD EPYC).", "r²SCAN single point, 2 runs (10 atoms): 13 s (4×4×4 k-mesh, spin-polarised) and 17 s (300 k-points) on 4 vCPUs (AMD EPYC).", "r²SCAN relaxation (10 atoms, 4×4×4 k-mesh, 4 steps): 14 s on 4 vCPUs (AMD EPYC).", "r²SCAN single point with band energies, 3 runs (10 atoms, 4×4×4 k-mesh): from 11 s (bands at 33 k-points) to 24 s (bands at 135 k-points) on 4 vCPUs (AMD EPYC), summing to 46 s.", "Together these used 6.7 vCPU-minutes."]}}